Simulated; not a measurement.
{"material": "amorphous Sn₀.₇Zr₀.₃O₂ on Si", "family": "amorphous insulators on silicon, germanium and other cubic channels", "design": {"channel": "Si", "host": "Sn", "guest": "Zr", "share": 0.3, "nitrogen": 0}, "what": "one periodic stack of amorphous Sn₀.₇Zr₀.₃O₂ and Si(001), with two interfaces", "formula": "Sn28Zr12O96Si88", "method": "A stack is periodic, with two abrupt interfaces on Si(001), and has no native oxide, interlayer, hydrogen or fixed charge. The insulator has just enough extra anions to take the electrons of the faces' cut bonds. The insulator was melted and quenched between the faces by the learned potential PET-MAD, with every mass set to 25 u, under restraints that keep the channel whole, its back bonds free of anions, the anions apart and the film unpolarised. Then r²SCAN relaxed it for up to about eight steps at one k-point, with the channel's inner planes held, and lined up the two sides by the potentials at their atoms. The insulator's edges are medians over 6 cells of the glass alone, which PET-MAD quenched and r²SCAN relaxed. They are from PBE0 with 1/ε∞ of exact exchange, in one snapshot of PET-MAD's zero-point and 300 K vibrations. The channel's edges are HSE06's at r²SCAN's lattice, with the valence edge raised as spin–orbit coupling raises r²SCAN's. The code is our DFT code, but for the channel's lattice and spin–orbit shift and the glass's ε∞, which are VASP's.", "check_against_measurements": {"summary": "This method failed its check, against internal photoemission from one group on 12 channels and photoemission from seven groups on silicon. Between channels, a change in the insulator's conduction edge over the channel's valence edge was 0.68 eV off (root mean square), where 0.5 was allowed and predicting no change gives 0.70. A change of insulator was 0.69 eV off for electrons, against 0.64, and 0.87 for holes, against 0.92. Without silica, both were about twice as far off as predicting no change. Against internal photoemission, the conduction edges of insulators other than silica lay 0.5 eV too low on silicon, on average, and 0.5 eV too high on germanium. Barriers for holes were 0.7 eV too high on average, and Al₂O₃'s and HfO₂'s on silicon 0.9 to 2.3 eV too high. Nine of the alloy channels weren't compared, SiGe among them. The channel's gap, which the barrier for electrons subtracts, is unchecked, as are the density, the permittivity and the bonds.", "properties": {}}, "caveats": ["The potential feels no long-range field, and it sets where the ions near the interface end up, and so the interface's dipole. Melting eight pairs again in r²SCAN moved their mean barriers by up to 0.7 eV, and the standard errors leave that out.", "A stack has a gap if r²SCAN gives it over 0.3 eV at its one k-point. The others are averaged in, and the mean is unsound if they are the majority.", "By our own rule, a cell is partly crystallised if its cations' strongest Bragg peak is over half a perfect crystal's. Glassy ones have 0.15 to 0.4 of it, and some lie between.", "The hybrid's gaps of these glasses can miss those of real films by about 2 eV either way. Silica's is 9.9 eV against a measured 8.9 (Afanas'ev and Stesmans, 2000)."], "this_stack": {"electron_barrier_ev": null, "hole_barrier_ev": null, "r2scan_gap_at_one_k_point_ev": 0.244}, "mean_of_all_stacks": {"electron_barrier_ev": null, "hole_barrier_ev": null, "percent_with_a_gap": 10.0}, "partly_crystallised": false, "strongest_bragg_peak_of_the_cations": 0.221, "mean_atom_of_the_channel_faces": {"bonds_to_insulator_anions": 2.125, "bonds_to_insulator_cations": 0.0, "bonds_along_the_face": 0.0, "share_with_under_four_bonds": 0.0}, "largest_force_left_ev_angstrom": 0.185, "quench_ps": 15.0, "structure_from_learned_potential": {"lattice_angstrom": [[10.88, 0.0, 0.0], [0.0, 10.88, 0.0], [0.0, 0.0, 31.187]], "sites_fractional": [["Si", 0.0299, 0.0243, 0.4407], ["Si", 0.2356, 0.2354, 0.4524], ["Si", 0.025, 0.5206, 0.44], ["Si", 0.2349, 0.7251, 0.4326], ["Si", 0.5206, 0.0214, 0.4356], ["Si", 0.7395, 0.2212, 0.4357], ["Si", 0.5088, 0.5209, 0.4425], ["Si", 0.7304, 0.721, 0.4413], ["Si", 0.1257, 0.3714, 0.394], ["Si", 0.3693, 0.1308, 0.3935], ["Si", 0.1264, 0.8773, 0.3937], ["Si", 0.3776, 0.6179, 0.3908], ["Si", 0.6236, 0.375, 0.398], ["Si", 0.8833, 0.1194, 0.3925], ["Si", 0.6269, 0.8687, 0.3952], ["Si", 0.8756, 0.6216, 0.3947], ["Si", 0.0006, 0.2507, 0.3492], ["Si", 0.2512, 0.0007, 0.3494], ["Si", 0.9975, 0.7516, 0.3504], ["Si", 0.2488, 0.4946, 0.3491], ["Si", 0.4996, 0.2535, 0.3508], ["Si", 0.7514, 0.9958, 0.3502], ["Si", 0.5, 0.7504, 0.3494], ["Si", 0.7487, 0.4973, 0.3511], ["Si", 0.125, 0.125, 0.3052], ["Si", 0.375, 0.375, 0.3052], ["Si", 0.125, 0.625, 0.3052], ["Si", 0.375, 0.875, 0.3052], ["Si", 0.625, 0.125, 0.3052], ["Si", 0.875, 0.375, 0.3052], ["Si", 0.625, 0.625, 0.3052], ["Si", 0.875, 0.875, 0.3052], ["Si", 0.0, 0.0, 0.2616], ["Si", 0.25, 0.25, 0.2616], ["Si", 0.0, 0.5, 0.2616], ["Si", 0.25, 0.75, 0.2616], ["Si", 0.5, 0.0, 0.2616], ["Si", 0.75, 0.25, 0.2616], ["Si", 0.5, 0.5, 0.2616], ["Si", 0.75, 0.75, 0.2616], ["Si", 0.125, 0.375, 0.218], ["Si", 0.375, 0.125, 0.218], ["Si", 0.125, 0.875, 0.218], ["Si", 0.375, 0.625, 0.218], ["Si", 0.625, 0.375, 0.218], ["Si", 0.875, 0.125, 0.218], ["Si", 0.625, 0.875, 0.218], ["Si", 0.875, 0.625, 0.218], ["Si", 0.0, 0.25, 0.1744], ["Si", 0.25, 0.0, 0.1744], ["Si", 0.0, 0.75, 0.1744], ["Si", 0.25, 0.5, 0.1744], ["Si", 0.5, 0.25, 0.1744], ["Si", 0.75, 0.0, 0.1744], ["Si", 0.5, 0.75, 0.1744], ["Si", 0.75, 0.5, 0.1744], ["Si", 0.125, 0.125, 0.1308], ["Si", 0.375, 0.375, 0.1308], ["Si", 0.125, 0.625, 0.1308], ["Si", 0.375, 0.875, 0.1308], ["Si", 0.625, 0.125, 0.1308], ["Si", 0.875, 0.375, 0.1308], ["Si", 0.625, 0.625, 0.1308], ["Si", 0.875, 0.875, 0.1308], ["Si", 0.9998, 0.9958, 0.0851], ["Si", 0.2511, 0.2543, 0.0878], ["Si", 0.0011, 0.5017, 0.0849], ["Si", 0.2454, 0.7532, 0.0857], ["Si", 0.5021, 0.9972, 0.088], ["Si", 0.7467, 0.2557, 0.0876], ["Si", 0.4979, 0.4979, 0.0878], ["Si", 0.7575, 0.7481, 0.0857], ["Si", 0.1407, 0.3874, 0.0425], ["Si", 0.3743, 0.1237, 0.047], ["Si", 0.122, 0.8711, 0.0368], ["Si", 0.3685, 0.6189, 0.0468], ["Si", 0.6207, 0.3761, 0.0423], ["Si", 0.8735, 0.1322, 0.0461], ["Si", 0.6365, 0.8824, 0.0447], ["Si", 0.8768, 0.6221, 0.0379], ["Si", 0.0144, 0.2449, 0.0041], ["Si", 0.2242, 0.0381, 0.0008], ["Si", 0.0236, 0.7165, 0.9889], ["Si", 0.2216, 0.4952, 0.976], ["Si", 0.5135, 0.2252, 0.0014], ["Si", 0.7374, 0.0336, 0.9975], ["Si", 0.5115, 0.7382, 0.0094], ["Si", 0.7135, 0.5261, 0.9965], ["O", 0.3432, 0.9796, 0.8567], ["Sn", 0.6417, 0.8016, 0.5831], ["O", 0.733, 0.6317, 0.5759], ["Sn", 0.7549, 0.1746, 0.7678], ["O", 0.2783, 0.0161, 0.6254], ["O", 0.8126, 0.2463, 0.4791], ["O", 0.4807, 0.9796, 0.4846], ["Sn", 0.1883, 0.8915, 0.5884], ["Sn", 0.2086, 0.1138, 0.6783], ["Sn", 0.4947, 0.9622, 0.7481], ["O", 0.8144, 0.3783, 0.6768], ["O", 0.0381, 0.893, 0.8693], ["O", 0.8945, 0.3, 0.7704], ["Sn", 0.349, 0.6505, 0.6162], ["O", 0.1167, 0.818, 0.773], ["Zr", 0.1095, 0.5432, 0.657], ["Sn", 0.9679, 0.693, 0.7566], ["Zr", 0.6585, 0.5574, 0.8927], ["O", 0.9562, 0.3057, 0.9622], ["O", 0.8497, 0.0249, 0.7934], ["O", 0.7292, 0.4841, 0.9479], ["Sn", 0.2997, 0.4141, 0.5276], ["O", 0.1665, 0.3337, 0.8018], ["O", 0.7911, 0.7714, 0.4844], ["Sn", 0.4259, 0.1254, 0.5331], ["Sn", 0.7602, 0.8664, 0.7796], ["O", 0.9729, 0.7582, 0.9435], ["O", 0.0548, 0.1794, 0.6508], ["O", 0.519, 0.4184, 0.89], ["O", 0.3583, 0.2749, 0.5676], ["Zr", 0.231, 0.7875, 0.7118], ["O", 0.4102, 0.5098, 0.5718], ["O", 0.6163, 0.881, 0.6453], ["O", 0.8752, 0.1175, 0.7193], ["Sn", 0.8469, 0.0027, 0.8892], ["O", 0.3994, 0.9945, 0.6941], ["O", 0.4357, 0.2693, 0.9605], ["O", 0.6032, 0.1159, 0.7314], ["O", 0.1435, 0.0357, 0.8067], ["O", 0.4096, 0.3389, 0.7822], ["O", 0.3587, 0.2114, 0.4816], ["O", 0.1445, 0.9475, 0.7022], ["Zr", 0.2005, 0.859, 0.8375], ["Sn", 0.8767, 0.4472, 0.8081], ["O", 0.5461, 0.7253, 0.5316], ["O", 0.7208, 0.605, 0.6705], ["Zr", 0.5517, 0.3635, 0.8266], ["Sn", 0.9889, 0.5285, 0.5463], ["O", 0.9607, 0.4856, 0.4844], ["Sn", 0.1774, 0.5122, 0.8143], ["O", 0.5491, 0.6026, 0.7305], ["O", 0.1148, 0.1632, 0.7338], ["O", 0.6218, 0.1278, 0.9881], ["O", 0.4453, 0.8205, 0.9742], ["O", 0.8021, 0.6609, 0.8856], ["Sn", 0.8827, 0.0467, 0.6159], ["O", 0.3463, 0.7217, 0.832], ["O", 0.6176, 0.4168, 0.603], ["O", 0.2667, 0.7908, 0.9045], ["O", 0.5421, 0.5537, 0.8191], ["O", 0.6323, 0.8411, 0.7307], ["Zr", 0.3971, 0.9148, 0.9221], ["Zr", 0.3522, 0.3367, 0.9086], ["Sn", 0.4736, 0.2573, 0.7305], ["O", 0.5288, 0.688, 0.9013], ["O", 0.1946, 0.3637, 0.4774], ["O", 0.646, 0.4144, 0.5111], ["O", 0.5981, 0.9304, 0.8047], ["O", 0.4992, 0.932, 0.5744], ["O", 0.8961, 0.8511, 0.7338], ["O", 0.6143, 0.6392, 0.9938], ["O", 0.1314, 0.6253, 0.4486], ["O", 0.3886, 0.736, 0.6769], ["O", 0.2927, 0.4951, 0.6447], ["O", 0.6182, 0.6233, 0.4519], ["Sn", 0.6895, 0.4732, 0.7172], ["O", 0.5322, 0.6728, 0.6171], ["O", 0.4026, 0.0974, 0.7796], ["Sn", 0.9132, 0.8477, 0.5263], ["O", 0.8722, 0.7512, 0.8112], ["O", 0.9707, 0.96, 0.4816], ["O", 0.5975, 0.1611, 0.5391], ["O", 0.7306, 0.4313, 0.8452], ["O", 0.0683, 0.4152, 0.6949], ["Sn", 0.5765, 0.7246, 0.6815], ["O", 0.5404, 0.3798, 0.6862], ["Zr", 0.0265, 0.0038, 0.756], ["O", 0.346, 0.5338, 0.9487], ["Zr", 0.4528, 0.342, 0.6272], ["O", 0.1316, 0.1267, 0.4563], ["O", 0.6287, 0.1216, 0.4433], ["O", 0.8481, 0.1705, 0.5716], ["Zr", 0.2564, 0.19, 0.8169], ["O", 0.3785, 0.8173, 0.7566], ["O", 0.6478, 0.1864, 0.8225], ["Sn", 0.9629, 0.7289, 0.8785], ["O", 0.1592, 0.4828, 0.5617], ["O", 0.6486, 0.3418, 0.7608], ["O", 0.2984, 0.7558, 0.5648], ["O", 0.2928, 0.4815, 0.8641], ["O", 0.8159, 0.9974, 0.9568], ["O", 0.1821, 0.3836, 0.9434], ["Sn", 0.4039, 0.8427, 0.5202], ["O", 0.0226, 0.536, 0.7822], ["Sn", 0.4718, 0.0015, 0.635], ["Zr", 0.0361, 0.3001, 0.902], ["O", 0.1264, 0.6092, 0.9796], ["O", 0.2704, 0.5838, 0.7632], ["O", 0.965, 0.5556, 0.6176], ["O", 0.2913, 0.989, 0.5385], ["O", 0.3415, 0.2442, 0.6831], ["O", 0.0823, 0.6691, 0.7053], ["O", 0.9404, 0.1602, 0.8863], ["O", 0.0158, 0.7065, 0.5399], ["O", 0.2887, 0.0226, 0.9548], ["O", 0.8093, 0.5608, 0.7574], ["Sn", 0.7413, 0.274, 0.5373], ["O", 0.8525, 0.4154, 0.5653], ["O", 0.1887, 0.7464, 0.6367], ["O", 0.3088, 0.7811, 0.4722], ["O", 0.5507, 0.0024, 0.9023], ["O", 0.0224, 0.9423, 0.5741], ["O", 0.2054, 0.2331, 0.881], ["Sn", 0.9695, 0.2675, 0.7022], ["O", 0.5147, 0.1727, 0.6257], ["O", 0.1158, 0.6684, 0.8493], ["O", 0.9921, 0.4329, 0.8599], ["O", 0.1146, 0.1371, 0.992], ["O", 0.4247, 0.2277, 0.8564], ["Sn", 0.4337, 0.6462, 0.7807], ["Sn", 0.583, 0.5413, 0.5481], ["Sn", 0.3591, 0.6365, 0.8907], ["O", 0.7838, 0.9019, 0.567], ["Zr", 0.517, 0.0609, 0.8452], ["Sn", 0.7873, 0.491, 0.6214], ["O", 0.4296, 0.5012, 0.4869]]}, "structure_after_r2scan": {"lattice_angstrom": [[10.88, 0.0, 0.0], [0.0, 10.88, 0.0], [0.0, 0.0, 31.187]], "sites_fractional": [["Si", 0.0168, 0.0227, 0.4365], ["Si", 0.2031, 0.2473, 0.4535], ["Si", 0.0236, 0.5266, 0.4391], ["Si", 0.2357, 0.7269, 0.4314], ["Si", 0.5317, 0.0165, 0.4339], ["Si", 0.7402, 0.2253, 0.4359], ["Si", 0.5017, 0.5208, 0.4395], ["Si", 0.7259, 0.7172, 0.4409], ["Si", 0.1275, 0.3717, 0.3951], ["Si", 0.3884, 0.1134, 0.39], ["Si", 0.122, 0.8753, 0.3941], ["Si", 0.3758, 0.6216, 0.3893], ["Si", 0.6226, 0.376, 0.399], ["Si", 0.8788, 0.1251, 0.391], ["Si", 0.6307, 0.865, 0.3936], ["Si", 0.8729, 0.6221, 0.3945], ["Si", 0.002, 0.2523, 0.349], ["Si", 0.2469, 0.9985, 0.3499], ["Si", 0.9962, 0.7506, 0.3499], ["Si", 0.249, 0.4951, 0.3488], ["Si", 0.5017, 0.2559, 0.3506], ["Si", 0.7514, 0.9974, 0.3493], ["Si", 0.4999, 0.7507, 0.3484], ["Si", 0.7471, 0.4962, 0.3509], ["Si", 0.125, 0.125, 0.3052], ["Si", 0.375, 0.375, 0.3052], ["Si", 0.125, 0.625, 0.3052], ["Si", 0.375, 0.875, 0.3052], ["Si", 0.625, 0.125, 0.3052], ["Si", 0.875, 0.375, 0.3052], ["Si", 0.625, 0.625, 0.3052], ["Si", 0.875, 0.875, 0.3052], ["Si", 0.0, 0.0, 0.2616], ["Si", 0.25, 0.25, 0.2616], ["Si", 0.0, 0.5, 0.2616], ["Si", 0.25, 0.75, 0.2616], ["Si", 0.5, 0.0, 0.2616], ["Si", 0.75, 0.25, 0.2616], ["Si", 0.5, 0.5, 0.2616], ["Si", 0.75, 0.75, 0.2616], ["Si", 0.125, 0.375, 0.218], ["Si", 0.375, 0.125, 0.218], ["Si", 0.125, 0.875, 0.218], ["Si", 0.375, 0.625, 0.218], ["Si", 0.625, 0.375, 0.218], ["Si", 0.875, 0.125, 0.218], ["Si", 0.625, 0.875, 0.218], ["Si", 0.875, 0.625, 0.218], ["Si", 0.0, 0.25, 0.1744], ["Si", 0.25, 0.0, 0.1744], ["Si", 0.0, 0.75, 0.1744], ["Si", 0.25, 0.5, 0.1744], ["Si", 0.5, 0.25, 0.1744], ["Si", 0.75, 0.0, 0.1744], ["Si", 0.5, 0.75, 0.1744], ["Si", 0.75, 0.5, 0.1744], ["Si", 0.125, 0.125, 0.1308], ["Si", 0.375, 0.375, 0.1308], ["Si", 0.125, 0.625, 0.1308], ["Si", 0.375, 0.875, 0.1308], ["Si", 0.625, 0.125, 0.1308], ["Si", 0.875, 0.375, 0.1308], ["Si", 0.625, 0.625, 0.1308], ["Si", 0.875, 0.875, 0.1308], ["Si", 0.9976, 0.9965, 0.0847], ["Si", 0.2519, 0.2548, 0.0874], ["Si", 0.0031, 0.5013, 0.0848], ["Si", 0.2367, 0.7566, 0.085], ["Si", 0.5019, 0.9959, 0.0881], ["Si", 0.746, 0.2558, 0.0878], ["Si", 0.4997, 0.4934, 0.0876], ["Si", 0.7567, 0.7482, 0.0855], ["Si", 0.1434, 0.3896, 0.0414], ["Si", 0.3728, 0.121, 0.0474], ["Si", 0.1124, 0.8692, 0.0338], ["Si", 0.3823, 0.6362, 0.0515], ["Si", 0.6197, 0.3719, 0.041], ["Si", 0.8724, 0.1344, 0.0459], ["Si", 0.6358, 0.8821, 0.0441], ["Si", 0.8758, 0.6191, 0.0382], ["Si", 0.0144, 0.2465, 0.0046], ["Si", 0.2197, 0.0373, 0.003], ["Si", 0.0114, 0.7088, 0.9863], ["Si", 0.2134, 0.4912, 0.9741], ["Si", 0.5114, 0.2196, 0.0018], ["Si", 0.7365, 0.0333, 0.9988], ["Si", 0.5205, 0.7364, 0.0064], ["Si", 0.7185, 0.5206, 0.9981], ["O", 0.3292, 0.9758, 0.8608], ["Sn", 0.6339, 0.8167, 0.582], ["O", 0.7319, 0.6478, 0.5767], ["Sn", 0.7389, 0.1786, 0.7622], ["O", 0.262, 0.0246, 0.6229], ["O", 0.8065, 0.2529, 0.4809], ["O", 0.4801, 0.986, 0.4824], ["Sn", 0.1761, 0.8992, 0.5844], ["Sn", 0.1834, 0.1198, 0.6752], ["Sn", 0.4868, 0.955, 0.7458], ["O", 0.8041, 0.396, 0.6761], ["O", 0.0427, 0.8795, 0.8717], ["O", 0.8748, 0.3108, 0.7679], ["Sn", 0.3396, 0.6572, 0.6119], ["O", 0.1205, 0.8149, 0.7705], ["Zr", 0.1087, 0.543, 0.6548], ["Sn", 0.976, 0.6898, 0.7564], ["Zr", 0.6669, 0.523, 0.8929], ["O", 0.9544, 0.3, 0.9614], ["O", 0.8424, 0.0274, 0.7834], ["O", 0.7431, 0.4792, 0.9489], ["Sn", 0.2886, 0.4359, 0.5264], ["O", 0.1637, 0.3146, 0.8007], ["O", 0.7839, 0.7644, 0.4853], ["Sn", 0.4082, 0.1437, 0.5219], ["Sn", 0.7584, 0.8622, 0.7747], ["O", 0.9457, 0.7319, 0.9401], ["O", 0.0311, 0.1849, 0.6478], ["O", 0.5227, 0.4004, 0.8894], ["O", 0.3521, 0.2888, 0.5606], ["Zr", 0.2306, 0.7982, 0.707], ["O", 0.4075, 0.5242, 0.5674], ["O", 0.6037, 0.8894, 0.6434], ["O", 0.8285, 0.1422, 0.7073], ["Sn", 0.8488, 0.9853, 0.8932], ["O", 0.3852, 0.9758, 0.6916], ["O", 0.4317, 0.2636, 0.9608], ["O", 0.5761, 0.1157, 0.728], ["O", 0.1371, 0.0261, 0.8068], ["O", 0.399, 0.3006, 0.7805], ["O", 0.3462, 0.2035, 0.4627], ["O", 0.1339, 0.9526, 0.7001], ["Zr", 0.201, 0.8486, 0.8388], ["Sn", 0.8666, 0.4557, 0.8113], ["O", 0.5437, 0.7379, 0.5294], ["O", 0.7112, 0.6141, 0.6693], ["Zr", 0.5413, 0.3468, 0.8243], ["Sn", 0.9826, 0.5435, 0.5458], ["O", 0.9605, 0.4956, 0.4845], ["Sn", 0.165, 0.4902, 0.818], ["O", 0.5404, 0.6079, 0.7291], ["O", 0.0835, 0.1589, 0.7313], ["O", 0.6198, 0.1239, 0.9864], ["O", 0.4532, 0.8028, 0.9675], ["O", 0.828, 0.5919, 0.8635], ["Sn", 0.8758, 0.0579, 0.6166], ["O", 0.3575, 0.7218, 0.8332], ["O", 0.6131, 0.4276, 0.6002], ["O", 0.2695, 0.7777, 0.9048], ["O", 0.5337, 0.5303, 0.8137], ["O", 0.631, 0.8455, 0.7257], ["Zr", 0.3882, 0.9149, 0.9228], ["Zr", 0.3497, 0.3272, 0.9088], ["Sn", 0.4636, 0.266, 0.7235], ["O", 0.5455, 0.6559, 0.8981], ["O", 0.1705, 0.3376, 0.4933], ["O", 0.6395, 0.4323, 0.5098], ["O", 0.5984, 0.9156, 0.802], ["O", 0.4884, 0.9388, 0.5734], ["O", 0.8977, 0.8412, 0.7308], ["O", 0.618, 0.6318, 0.9919], ["O", 0.136, 0.6243, 0.449], ["O", 0.3798, 0.728, 0.6731], ["O", 0.2907, 0.496, 0.6398], ["O", 0.6092, 0.6242, 0.4514], ["Sn", 0.6825, 0.4852, 0.7178], ["O", 0.5245, 0.6806, 0.6132], ["O", 0.3892, 0.0553, 0.7863], ["Sn", 0.9016, 0.8568, 0.5241], ["O", 0.882, 0.7678, 0.8097], ["O", 0.9506, 0.9648, 0.4776], ["O", 0.5773, 0.1802, 0.5338], ["O", 0.7216, 0.3941, 0.8433], ["O", 0.0628, 0.4117, 0.6907], ["Sn", 0.5663, 0.7289, 0.6786], ["O", 0.5248, 0.3913, 0.6813], ["Zr", 0.025, 0.9949, 0.7573], ["O", 0.3439, 0.5293, 0.9499], ["Zr", 0.4479, 0.3527, 0.6218], ["O", 0.1171, 0.1257, 0.4523], ["O", 0.6344, 0.1199, 0.443], ["O", 0.8098, 0.1923, 0.5813], ["Zr", 0.2566, 0.1749, 0.818], ["O", 0.3747, 0.8034, 0.7526], ["O", 0.6349, 0.1712, 0.8162], ["Sn", 0.9557, 0.7177, 0.8745], ["O", 0.1563, 0.5106, 0.5623], ["O", 0.6296, 0.3422, 0.7554], ["O", 0.2913, 0.7676, 0.5617], ["O", 0.2982, 0.4738, 0.8645], ["O", 0.8142, 0.9915, 0.9578], ["O", 0.1782, 0.3811, 0.9404], ["Sn", 0.3998, 0.8546, 0.5185], ["O", 0.0162, 0.5291, 0.7816], ["Sn", 0.4561, 0.0097, 0.6329], ["Zr", 0.0342, 0.2846, 0.9021], ["O", 0.1226, 0.6095, 0.9764], ["O", 0.2657, 0.5574, 0.7689], ["O", 0.9608, 0.5649, 0.6174], ["O", 0.285, 0.0016, 0.5342], ["O", 0.3217, 0.2396, 0.6818], ["O", 0.0915, 0.6661, 0.7042], ["O", 0.9359, 0.1446, 0.8868], ["O", 0.0094, 0.7219, 0.5405], ["O", 0.2862, 0.021, 0.9571], ["O", 0.7988, 0.5709, 0.7594], ["Sn", 0.7266, 0.2875, 0.537], ["O", 0.8463, 0.429, 0.564], ["O", 0.1818, 0.756, 0.6332], ["O", 0.3106, 0.7839, 0.4708], ["O", 0.5469, 0.9842, 0.8994], ["O", 0.0133, 0.9593, 0.5701], ["O", 0.2042, 0.2219, 0.8817], ["Sn", 0.9485, 0.2771, 0.7022], ["O", 0.5008, 0.181, 0.6254], ["O", 0.114, 0.6583, 0.8477], ["O", 0.0032, 0.4138, 0.8566], ["O", 0.1131, 0.1381, 0.9916], ["O", 0.4225, 0.2138, 0.8567], ["Sn", 0.4231, 0.6358, 0.7805], ["Sn", 0.5844, 0.5594, 0.548], ["Sn", 0.3684, 0.6285, 0.8915], ["O", 0.7726, 0.9177, 0.5635], ["Zr", 0.5115, 0.0439, 0.8425], ["Sn", 0.783, 0.5027, 0.6209], ["O", 0.4094, 0.493, 0.4803]]}, "definitions": "The barrier for holes is the channel's valence edge less the insulator's, and that for electrons is the insulator's conduction edge less the channel's. By our own rule, the glass's valence edge passes over one filled level for every 20 anions, which in oxides usually puts it 0.2 to 0.7 eV under the highest, and with nitrogen can put it further. Its conduction edge passes over up to as many empty levels that are spread over fewer than ten atoms.", "notes_on_the_results": {"why_null": "Most of this design's stacks have no gap, so charge can cross their interfaces and pin the line-up. The mean barriers are left null, as are those of each stack with no gap."}, "run_times": ["r²SCAN and HSE06 on the channel's crystal in our DFT code (8 atoms): 26 s on 16 vCPUs (Intel Xeon).", "melt, quench and vibrations of the glass with PET-MAD, 6 runs (108 atoms): 1,077 to 2,449 s each on 4 vCPUs (AMD EPYC, Intel Xeon).", "r²SCAN relaxation of the glass in our DFT code, 6 runs (108 atoms): 269 to 759 s each on 16 vCPUs (AMD EPYC, Intel Xeon).", "levels of the glass in our DFT code, once with HSE06 and twice with dielectric-dependent PBE0, 6 runs (108 atoms): 345 to 586 s each on 16 vCPUs (AMD EPYC, Intel Xeon).", "melt and quench of the insulator on the channel with PET-MAD, 10 runs (224 atoms): 591 to 1,166 s each on 16 vCPUs (AMD EPYC, Intel Xeon).", "r²SCAN relaxation of the stack in our DFT code, 10 runs (224 atoms): 145 to 538 s each on 16 vCPUs (AMD EPYC, Intel Xeon)."]}